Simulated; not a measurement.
{"film": "Mo", "face": "Mo(110)", "precursor": "MoO2(acac)2", "co_reactants": ["O2", "NH3"], "abbreviations": {"Hacac": "acetylacetone (enol), C5H8O2", "acac": "acetylacetonate, C5H7O2"}, "about": "A calculated cycle of thermal atomic layer deposition (ALD), in growth on one face of the film itself, so it says nothing of nucleation on another material. Its values are calculated, and use a measurement only where they say so. The precursor and the process may never have been tried, and volatility wasn't calculated. * marks an adsorbed species, (g) a gas and (s) a solid. Formulas show which atoms are joined, and no multiple bonds.", "caveat": "In rev-vdW-DF2's tests of this slab with Cl, CO and an adatom, a finer k-mesh than the energies' moved an energy of adsorption by up to 0.03 eV (1.5%), a wider cell (where the site was the same) by 0.02 eV (0.8%), and more held layers by 0.02 eV (0.9%), where the percentages are of those energies' mean size.", "series": ["Thermal ALD on Mo(110) with O2 and then NH3, in which the metal's precursor changes", "Thermal ALD on Mo(110) from MoO2(acac)2, in which the co-reactant changes", "Thermal ALD from MoO2(acac)2 and O2 and then NH3, in which the film or its face changes"], "conditions": "MoO2(acac)2 at 10 Pa for 2 s, then O2 at 100 Pa for 10 s, then NH3 at 100 Pa for 10 s, each followed by 5 s in vacuum.", "method": {"slab": "The slab was cut from the crystal at rev-vdW-DF2's lattice (a = 3.149 Å), and is 6.7 Å thick, with its lowest 50% of atoms held.", "dft": "Plane-wave PAW DFT in our DFT code. Each adsorbed fragment and each step was calculated alone on a slab about 11 to 14 Å wide. Learned potentials proposed poses and paths, and rev-vdW-DF2 gave the structures and the adsorbates' harmonic vibrations. r²SCAN+rVV10, optB88-vdW and RPBE are single points on those. optB88-vdW is close kin to rev-vdW-DF2, so their agreement shows little. RPBE has no dispersion, and can leave a molecule unbound on those structures, which acts as a false barrier to its landing, so its kinetics means little for bulky precursors.", "network": "The steps were listed by rule: the loss of each ligand, the scissions of small fragments, chosen transfers of H and of ligands, and the ways to volatile products. A step outside that list may be faster. A metal complex or silane that any of our cycles doses is taken only in the pose in which it lands, even where a step makes it on the face. Some have a form that is lower by 0.2 to about 2 eV, so such a step can be far too slow. A larger ligand breaks down only by the one or two routes that a rough search with the learned potential PET-MAD found easiest, and takes H in one order. That choice matters: for one Ru precursor, adding other cycles' carbon fragments cut the growth 7 to 600 times, and the precursor's own deposition thousands of times.", "rates": "Harmonic transition-state theory, on the adsorbates' own modes less a saddle's lowest, with those under 50 cm⁻¹ raised to that, and ideal gases with their full entropy. There's no tunnelling, and equivalent paths count once. Diffusion and a molecule's landing in its adsorbed state are assumed to have no barrier. An atom joins or leaves a solid, with no barrier, as a bare adatom. On a flat face a lone one usually lies well above the solid, so the last ligand may leave more easily at a real step or island. A metal atom can also do so with one of the face's O, as at a kink, and in a further run with one halogen. Either can give etching, which may or may not be real. Where DFT's layers of a compound film's own elements, or of Al or Zn, gather into islands, atoms also pass straight between those and the solids, which can speed etching as well as growth, though a step's values are a lone adatom's. Other atoms first have to leave theirs.", "simulation": "Our own mean-field rate equations, with 15 sites a nm² and nothing fitted to measurements, ran from the clean face for up to 100 cycles. Residues can go on building up for thousands, so even a growth that isn't marked as still changing may later fall, or stop. By-products never return, one with a metal, Si or B but no C or H leaves no faster than its vapour pressure in that functional allows (where it isn't also a reactant, and the calculated solids and 100 Pa of O2 can make it up; RPBE's is often many powers of ten above the others', and can give false etching), and the face keeps its structure. In a cycle, residues stay on top and block the face, and a solid that their chemical potentials favour is only noted. The precursor was also run by itself, on the steps that all its cycles on this face share, and once more with its metal's carbides, nitrides, oxides and phosphides free to grow and one atomic layer of the film within reach. Any carbon of its own can also become graphite, with no barrier, in a third such run, and in no other. In those three its own O, and its N except on a nitride, are crowded as its other fragments are. No other solid has a surface of its own, so the model can miss the growth of an oxide that ends a real window. The cycles ended sooner only where they repeated exactly, or were very slow to integrate. Any others are marked as still changing if their deposit varied by over 5% plus 0.005 atoms a nm² in the last 30, unless they swing. A swing's mean can depend on the time steps. Bare foreign adatoms that are under 1e-20 a site name no solid, unless the face also holds islands of them, or bare carbon chains.", "crowding": "A fragment's binding weakens as in DFT's layers of it, or of one with the same two or more atoms other than H, and steeply beyond the densest, which a small cell can make too sharp for a large ligand. Any other, and NH3, is raised by the layer's spreading pressure times its van der Waals footprint, and if it's volatile by at most its binding. Any attraction in DFT's layers is left out, unless single atoms gather into islands. A gas with a calculated vapour pressure counts as volatile above 1e-4 Pa, a sharp switch that can itself start or stop the growth. Only this cycle's own layers lend their curves, so another cycle on this face may crowd the same fragment differently. A molecule that may lie on top of the layer takes almost no room, so one that evaporates slowly can pile up past a layer. A metal complex's saddle is raised as its reactants are, and any other by the mean of its two sides. There are no hydrogen bonds between unlike species, so NH3 and H2O are hindered too much. In 5678 of our rev-vdW-DF2 calculations of a fragment or a saddle in a layer of another, made after this rule was chosen, the mean rise was 0.52 eV, and 0.80 eV by this rule, whose mean error was 0.50 eV (77% of the rises' mean size). 40% of those layers were of O, CO, Cl or F, and 75% on pure metals. A full layer can jam, since a step's products need their whole size in it, which can give a false lack of growth. Growth can be very sensitive to those sizes: making one residue 7% smaller cut one cycle's a hundredfold, and giving fragments that differ only in H their own sizes, in place of one, moved some onsets by over 200 K, in several functionals alike. The model also assumes that H crowds only H, that bare metal atoms crowd only each other, that a co-reactant's own O, N, halogen, Si, B, Al or Zn species crowd only each other (but for O beside a halide or oxide precursor), and that all the rest crowd each other. In DFT's layers those groups do crowd each other. The assumption stands in for a real layer's defects and for reactions on top of it, so the groups' amounts can add up to more than a real face holds. One further run has a single group. Where a layer was calculated in two cells, and its lone fragment binds more strongly in the wider one than in the narrower, that gain is left out, as is any smaller repulsion."}, "checks_against_measurements": ["This model missed our pass mark against published processes (70% of each outcome right, and temperatures within 50 K, better than guessing their median and 75% in order). So did an earlier version, whose cases guided its changes. It ran at its own doses, on flat faces, and is fitted to no case, but wasn't built blind to any. Growth counted, self-limited or not, at any temperature that the paper tried, unless one foreign solid stayed favoured. The figures are rev-vdW-DF2's. Its new cases are too few for a pass. Of 6 processes that grew the metal, it grew it in 3, but all of those are just old cases with one more dose. In 6 that grew an oxide or a nitride, it grew no metal, but nothing else either. For 7 precursors, its temperatures of decomposition were a mean 219 K from the published ones (42% of the absolute temperature; +162 K with its sign), or 120 K (23%; +40 K) if their carbon can become graphite, against 85 K for guessing their median. Many of the published ones are only upper bounds, and one is disputed. On the old cases, which are no test of the changes, it grew the metal in 19 of the 24 that did (RPBE in 4, and rev-vdW-DF2 in 2 if every adsorbate crowds every other), and wrongly in 3 of the 11 that didn't. It was off by 78 K (16%; +58 K) in 18 lowest reported temperatures of growth, against 47 K for guessing, and by 267 K (50%; +255 K) in 8 of decomposition, or 126 K (24%; +37 K) with graphite, against 86 K. Temperatures outside 50 to 650 °C count as those ends, and without graphite 9 of the 15 precursors didn't decompose below 650 °C. Most of the processes that grew the metal burn the ligands of Ru, Rh or Ir, and none confirms the model's growth from a chloride, or of a silicide or an aluminide.", "Every one was too far uphill in every method, so the methods' spread doesn't show this error. VASP repeated three of them in all but RPBE, and was a further 0.05 to 0.36 eV uphill (2% to 13% of the error). In rev-vdW-DF2, 93 differences between them of over 0.3 eV (5.1 on average) were 15% off, and 95% had the right sign. So rev-vdW-DF2 missed our pass mark (0.5 eV and 15%). For 3 that burn two precursors' ligands, the mean absolute error was 5.53 eV (8.9% of the mean size) in rev-vdW-DF2, 4.46 (7.1%) in r²SCAN+rVV10, 5.67 (9.1%) in optB88-vdW and 4.88 (7.8%) in RPBE. So rev-vdW-DF2 missed our pass mark (the same).", "Against 15 barriers of small molecules on Ru, Rh, Ir and NiAl, derived from measurements (three are those of functionals that match molecular beams, one of them RPBE), the mean absolute error was 0.41 eV (46% of the mean size) in rev-vdW-DF2, 0.50 (55%) in r²SCAN+rVV10, 0.35 (39%) in optB88-vdW and 0.16 (18%) in RPBE. On average rev-vdW-DF2 put the 7 from the gas 0.56 eV (77%) too low, the 5 splittings on the surface 0.29 eV (31%) too low and the 3 recombinations 0.28 eV (22%) too high. In rev-vdW-DF2, 29 differences between them of over 0.2 eV (0.87 on average) were 58% off, and 86% had the right sign. So rev-vdW-DF2 missed our pass mark (0.2 eV and 25%, with differences under 50% off and 85% right in sign). RPBE met it. Trends between faces are barely tested. No measured case had a halogen, a precursor or a large ligand, or was on Mo or a silicide.", "Against 9 binding energies of H, O and small molecules on Ru, Rh and Ir, derived from measurements, the mean absolute error was 0.33 eV (29% of the mean size) in rev-vdW-DF2, 0.49 (43%) in r²SCAN+rVV10, 0.33 (29%) in optB88-vdW and 0.29 (25%) in RPBE. In rev-vdW-DF2, all of them were too strong. RPBE's error is mostly that of NH₃ and two alkanes, which it binds too weakly or not at all. In rev-vdW-DF2, 7 differences between them of over 0.2 eV (0.61 on average) were 25% off, and 100% had the right sign. So rev-vdW-DF2 missed our pass mark (0.2 eV and 25%, with differences under 50% off and 85% right in sign). Trends between faces are barely tested. No measured case had a halogen, a precursor or a large ligand, or was on Mo or a compound."], "this_network": {"fragments": 110, "steps": {"with a saddle": 200, "with no saddle on their lowest proposed path": 2, "with an estimated top": 8}, "layers": 17}, "how_steps_are_given": "Each functional's list is the reaction energy and the barrier (electronic, in eV), and log10 of the rate constant per second at 200, 300 and 400 °C. All are for the bare face, and count from reactants that lie apart, so crowding changes them. A rate is the constant times each reactant's coverage, and a landing's is for one site at its dose's pressure. The bonds and the prefactor are rev-vdW-DF2's, and the prefactor goes with the electronic barrier at 300 °C. The lists of fastest steps rank only scissions, chosen transfers and desorption, and not additions or most other reverse steps, which may be faster.", "cycle": {"simulation": "rev-vdW-DF2's at 400 °C", "outcome": "no growth of Mo, with solid MoO2 favoured", "route": "A closed route for one unit of film, which doesn't run at any useful rate. It's pieced together from the commonest steps in any of that simulation's cycles, with a preference for taking up a co-reactant and for ordinary by-products. On balance this route takes up no NH3.", "net": {"reaction": "MoO2(acac)2(g) + 1/4 O2(g) → Mo(s) + 7/2 CH3CHO(g) + 3 CO(g)", "electronic energy, and free energy at 200, 300 and 400 °C with each gas at 1 bar, in eV": {"rev-vdW-DF2": [5.69, 1.04, 0.16, -0.7], "r²SCAN+rVV10": [6.25, 1.59, 0.72, -0.14], "optB88-vdW": [5.78, 1.13, 0.25, -0.61], "RPBE": [4.18, -0.48, -1.35, -2.21]}, "agreement": "The functionals disagree on the sign at 300 °C, where they differ by up to 2.07 eV, or 334% of its mean size.", "by_other_methods": {"about": "Enthalpy at 298 K, partly from measurement. The gases and the solid's free atoms are in each method, in Gaussians, with rev-vdW-DF2's vibrations. The atoms condense by their elements' measured enthalpies of sublimation (CRC Handbook, 2000), and a compound forms from its elements in rev-vdW-DF2. It has no spin–orbit coupling, whose lowering of a heavy atom would put deposition further downhill. No rate or simulation uses it. Against the tabulated enthalpies of 12 reductions of gaseous halides and oxides by H₂, the mean absolute error was 0.46 eV (20% of the mean size) in ωB97M-V, 0.55 (23%) in ωB97M(2) and 0.35 (15%) in CCSD(T). So ωB97M-V missed our pass mark (0.5 eV and 15%). On the 26 reactions by which the slabs' methods were checked, the mean absolute error was 0.72 eV (21% of the mean size) in ωB97M-V, 0.85 (25%) in ωB97M(2) and 0.32 (9.4%) in CCSD(T). On the 3 that burn ligands, the mean absolute error was 1.68 eV (2.7% of the mean size) in ωB97M-V, 1.68 (2.7%) in ωB97M(2) and 0.32 (2.1%) in CCSD(T) (on the 1 that gave a value). No scored case had Rh or Ir.", "enthalpy_at_25_°C_eV": {"CCSD(T)": 3.01, "ωB97M-V": 2.66, "ωB97M(2)": 3.55}}}, "doses": [{"dose": "MoO2(acac)2", "sum": "MoO2(acac)2(g) → Mo(s) + 7/2 CH3CHO(g) + 3/2 C2* + 5/2 O*", "steps": [{"step": "MoO2(acac)2(g) → MoO2(acac)2*", "rev-vdW-DF2": [-6.0, 0.0, 3.7, 3.6, 3.6], "r²SCAN+rVV10": [-6.67, 0.0, 3.7, 3.6, 3.6], "optB88-vdW": [-5.95, 0.0, 3.7, 3.6, 3.6], "RPBE": [-2.74, 0.0, 3.7, 3.6, 3.6]}, {"step": "MoO2(acac)2* → MoO2(acac)* + acac*", "rev-vdW-DF2": [0.04, 12.0, 12.1, 12.2], "r²SCAN+rVV10": [-1.7, 0.09, 11.5, 11.7, 11.8], "optB88-vdW": [-1.32, 0.04, 12.1, 12.2, 12.3], "RPBE": [-0.49, 0.23, 10.1, 10.5, 10.8], "bonds_at_the_saddle": "Mo–O 2.63 Å", "log10_prefactor": 12.5}, {"step": "MoO2(acac)* → MoO(acac)* + O*", "rev-vdW-DF2": [-0.91, 0.22, 10.4, 10.9, 11.3], "r²SCAN+rVV10": [-0.95, 0.3, 9.6, 10.2, 10.7], "optB88-vdW": [-1.0, 0.12, 11.5, 11.8, 12.0], "RPBE": [-1.32, 0.0, 13.0, 13.1, 13.1], "bonds_at_the_saddle": "Mo–O 2.63 Å", "log10_prefactor": 12.9}, {"step": "MoO(acac)* → MoO* + acac*", "rev-vdW-DF2": [0.57, 0.98, 2.5, 4.3, 5.6], "r²SCAN+rVV10": [0.58, 1.04, 1.8, 3.7, 5.1], "optB88-vdW": [0.51, 0.91, 3.1, 4.8, 6.0], "RPBE": [0.62, 1.09, 1.2, 3.3, 4.7], "bonds_at_the_saddle": "Mo–O 2.86 Å", "log10_prefactor": 12.9}, {"step": "MoO* → Mo(s) + O*, as at a kink, with no saddle by assumption", "reaction_energy_eV": {"rev-vdW-DF2": -1.58, "r²SCAN+rVV10": -1.63, "optB88-vdW": -1.51, "RPBE": -1.52}}, {"step": "acac* → CH3C(CH)O* + CH3CO*", "times": "7/2", "rev-vdW-DF2": [-0.4, 0.47, 8.3, 9.2, 9.8], "r²SCAN+rVV10": [-0.48, 0.45, 8.5, 9.3, 9.8], "optB88-vdW": [-0.31, 0.49, 8.1, 9.0, 9.6], "RPBE": [-0.47, 0.41, 8.9, 9.7, 10.2], "bonds_at_the_saddle": "C–C 1.96 Å", "log10_prefactor": 13.3}, {"step": "CH3C(CH)O* → CH3CCH* + O*", "times": "7/2", "rev-vdW-DF2": [-2.28, 0.11, 12.0, 12.1, 12.3], "r²SCAN+rVV10": [-2.43, 0.1, 12.1, 12.3, 12.4], "optB88-vdW": [-2.29, 0.11, 12.0, 12.2, 12.3], "RPBE": [-2.24, 0.18, 11.2, 11.5, 11.7], "bonds_at_the_saddle": "C–O 1.62 Å", "log10_prefactor": 13.1}, {"step": "CH3CCH* → CH2CCH* + H*", "times": "7/2", "rev-vdW-DF2": [0.11, 0.67, 7.2, 8.2, 8.9], "r²SCAN+rVV10": [0.1, 0.7, 6.8, 7.9, 8.6], "optB88-vdW": [0.16, 0.74, 6.4, 7.5, 8.3], "RPBE": [0.22, 0.77, 6.0, 7.2, 8.1], "bonds_at_the_saddle": "C–H 1.64 Å", "log10_prefactor": 14.1}, {"step": "CH2CCH* → CHCCH* + H*", "times": "7/2", "rev-vdW-DF2": [-0.33, 0.69, 7.1, 8.1, 8.8], "r²SCAN+rVV10": [-0.42, 0.66, 7.4, 8.4, 9.1], "optB88-vdW": [-0.25, 0.81, 5.9, 7.1, 8.0], "RPBE": [-0.17, 0.85, 5.4, 6.7, 7.6], "bonds_at_the_saddle": "C–H 1.44 Å", "log10_prefactor": 14.2}, {"step": "CHCCH* → CHC* + CH*", "times": "7/2", "rev-vdW-DF2": [-0.78, 0.51, 7.9, 8.9, 9.5], "r²SCAN+rVV10": [-0.92, 0.51, 8.0, 8.9, 9.6], "optB88-vdW": [-0.83, 0.51, 8.0, 9.0, 9.6], "RPBE": [-0.83, 0.5, 8.1, 9.0, 9.6], "bonds_at_the_saddle": "C–C 1.96 Å", "log10_prefactor": 13.4}, {"step": "CHC* → C2* + H*", "times": "7/2", "rev-vdW-DF2": [-0.15, 1.0, 3.8, 5.5, 6.6], "r²SCAN+rVV10": [-0.21, 1.02, 3.6, 5.3, 6.5], "optB88-vdW": [-0.14, 1.05, 3.3, 5.1, 6.3], "RPBE": [-0.1, 1.05, 3.3, 5.0, 6.3], "bonds_at_the_saddle": "C–H 1.39 Å", "log10_prefactor": 14.3}, {"step": "CH* → C* + H*", "times": "2", "rev-vdW-DF2": [-0.01, 1.11, 2.3, 4.2, 5.5], "r²SCAN+rVV10": [-0.03, 1.18, 1.5, 3.5, 4.9], "optB88-vdW": [0.04, 1.17, 1.6, 3.6, 5.0], "RPBE": [0.16, 1.24, 0.9, 3.0, 4.5], "bonds_at_the_saddle": "C–H 1.53 Å", "log10_prefactor": 13.9}, {"step": "CH3CO* + H* → CH3CHO*", "times": "7/2", "rev-vdW-DF2": [0.57, 0.86, 3.8, 5.5, 6.6], "r²SCAN+rVV10": [0.6, 0.92, 3.3, 5.0, 6.2], "optB88-vdW": [0.55, 0.87, 3.8, 5.4, 6.6], "RPBE": [0.52, 0.82, 4.2, 5.8, 6.9], "bonds_at_the_saddle": "C–H 1.57 Å", "log10_prefactor": 13.1}, {"step": "CH3CHO* → CH3CHO(g)", "times": "7/2", "rev-vdW-DF2": [2.13, 2.13, -4.5, -0.7, 2.0], "r²SCAN+rVV10": [2.4, 2.4, -7.4, -3.1, 0.0], "optB88-vdW": [2.1, 2.1, -4.2, -0.4, 2.3], "RPBE": [1.13, 1.13, 6.1, 8.1, 9.5], "log10_prefactor": 18.1}, {"step": "2 C* → C2*", "rev-vdW-DF2": [-0.13, 1.65, -4.3, -1.3, 0.9], "r²SCAN+rVV10": [-0.1, 1.72, -5.0, -1.9, 0.4], "optB88-vdW": [-0.21, -3.5, -0.6, 1.4], "RPBE": [-0.35, 1.39, -1.5, 1.1, 2.8], "bonds_at_the_saddle": "C–C 2.06 Å", "log10_prefactor": 13.2}, {"step": "C2* + O* → CCO*", "times": "3", "rev-vdW-DF2": [2.17, 2.7, -15.2, -10.2, -6.7], "r²SCAN+rVV10": [2.36, 2.87, -17.0, -11.7, -8.0], "optB88-vdW": [2.22, 2.74, -15.7, -10.6, -7.0], "RPBE": [1.98, 2.7, -15.2, -10.2, -6.7], "bonds_at_the_saddle": "C–O 1.58 Å", "log10_prefactor": 13.5}, {"step": "CCO* + CH* → CHC(C)O*", "times": "3/2", "rev-vdW-DF2": [0.78, 1.3, -1.6, 0.8, 2.5], "r²SCAN+rVV10": [0.86, 1.37, -2.3, 0.3, 2.1], "optB88-vdW": [0.8, 1.32, -1.7, 0.7, 2.4], "RPBE": [0.98, 1.48, -3.5, -0.7, 1.2], "bonds_at_the_saddle": "C–C 1.98 Å", "log10_prefactor": 12.3}, {"step": "CHC(C)O* + H* → CH2C(C)O*", "times": "3/2", "rev-vdW-DF2": [-0.09, 0.91, 3.2, 4.9, 6.2], "r²SCAN+rVV10": [-0.02, 1.02, 2.0, 3.9, 5.3], "optB88-vdW": [-0.2, 0.91, 3.2, 5.0, 6.2], "RPBE": [-0.22, 0.92, 3.1, 4.9, 6.1], "bonds_at_the_saddle": "C–H 1.67 Å", "log10_prefactor": 13.0}, {"step": "CH2C(C)O* + CCO* → CH2C(O)CC(C)O*", "times": "3/2", "rev-vdW-DF2": [0.4, 1.05, 1.8, 3.8, 5.2], "r²SCAN+rVV10": [0.35, 1.18, 0.4, 2.6, 4.2], "optB88-vdW": [0.44, 1.03, 2.0, 4.0, 5.3], "RPBE": [0.71, 1.01, 2.2, 4.1, 5.5], "bonds_at_the_saddle": "C–C 1.93 Å", "log10_prefactor": 13.0}, {"step": "CH2C(O)CC(C)O* + H* → CH2C(O)CC(CH)O*", "times": "3/2", "rev-vdW-DF2": [0.36, 0.5, 2.7, 4.2], "r²SCAN+rVV10": [0.43, 1.29, -0.8, 1.6, 3.3], "optB88-vdW": [0.36, 1.18, 0.3, 2.5, 4.1], "RPBE": [0.34, 1.15, 0.7, 2.8, 4.3], "bonds_at_the_saddle": "C–H 1.52 Å", "log10_prefactor": 12.9}, {"step": "CH2C(O)CC(CH)O* + H* → CH3C(O)CC(CH)O*", "times": "3/2", "rev-vdW-DF2": [-0.01, 0.86, 3.8, 5.4, 6.5], "r²SCAN+rVV10": [0.07, 0.98, 2.5, 4.4, 5.7], "optB88-vdW": [-0.07, 0.89, 3.5, 5.2, 6.4], "RPBE": [-0.18, 0.82, 4.2, 5.7, 6.8], "bonds_at_the_saddle": "C–H 1.51 Å", "log10_prefactor": 13.0}, {"step": "CH3C(O)CC(CH)O* + H* → CH3C(O)CC(CH2)O*", "times": "3/2", "rev-vdW-DF2": [0.21, 1.05, 1.7, 3.7, 5.1], "r²SCAN+rVV10": [0.36, 1.2, 0.1, 2.4, 4.0], "optB88-vdW": [0.07, 1.06, 1.7, 3.7, 5.1], "RPBE": [0.0, 1.0, 2.3, 4.2, 5.6], "bonds_at_the_saddle": "C–H 1.62 Å", "log10_prefactor": 13.0}, {"step": "CH3C(O)CC(CH2)O* + H* → CH3C(O)CC(CH3)O*", "times": "3/2", "rev-vdW-DF2": [0.85, 3.9, 5.5, 6.7], "r²SCAN+rVV10": [0.31, 0.93, 3.1, 4.8, 6.1], "optB88-vdW": [0.15, 0.88, 3.6, 5.2, 6.4], "RPBE": [-0.01, 0.84, 4.1, 5.6, 6.8], "bonds_at_the_saddle": "C–H 1.45 Å", "log10_prefactor": 13.0}, {"step": "CH3C(O)CC(CH3)O* + H* → acac*", "times": "3/2", "rev-vdW-DF2": [0.52, 1.01, 2.0, 3.8, 5.2], "r²SCAN+rVV10": [0.54, 0.95, 2.5, 4.3, 5.6], "optB88-vdW": [0.47, 1.07, 1.3, 3.3, 4.7], "RPBE": [0.58, 0.4, 2.5, 4.0], "bonds_at_the_saddle": "C–H 1.56 Å", "log10_prefactor": 12.7}]}, {"dose": "O2", "sum": "1/4 O2(g) + 3/2 C2* + 5/2 O* → 3 CO(g)", "steps": [{"step": "O2(g) → O2*", "times": "1/4", "rev-vdW-DF2": [-1.65, 0.0, 5.2, 5.1, 5.1], "r²SCAN+rVV10": [-1.42, 0.0, 5.2, 5.1, 5.1], "optB88-vdW": [-1.7, 0.0, 5.2, 5.1, 5.1], "RPBE": [-1.24, 0.0, 5.2, 5.1, 5.1]}, {"step": "O2* → 2 O*, with no saddle by assumption", "times": "1/4", "note": "Many starts of O2* fell apart as they relaxed on the learned potential PET-MAD, so the simulation lets it split and rejoin with no saddle, beside any path that has one. DFT didn't test that.", "reaction_energy_eV": {"rev-vdW-DF2": -6.85, "r²SCAN+rVV10": -7.38, "optB88-vdW": -6.89, "RPBE": -6.29}}, {"step": "C2* + O* → CCO*", "times": "3/2", "values": "as above"}, {"step": "CCO* → CO* + C*", "times": "3/2", "rev-vdW-DF2": [-0.3, 0.84, 4.9, 6.4, 7.5], "r²SCAN+rVV10": [-0.37, 0.89, 4.4, 6.1, 7.2], "optB88-vdW": [-0.3, 0.79, 5.4, 6.9, 7.9], "RPBE": [-0.23, 0.64, 7.0, 8.2, 9.1], "bonds_at_the_saddle": "C–C 1.78 Å", "log10_prefactor": 13.9}, {"step": "C* + O* → CO*", "times": "3/2", "rev-vdW-DF2": [1.73, 2.56, -13.8, -9.0, -5.7], "r²SCAN+rVV10": [1.88, 2.79, -16.1, -11.0, -7.4], "optB88-vdW": [1.71, 2.54, -13.5, -8.8, -5.5], "RPBE": [1.4, 2.42, -12.3, -7.8, -4.7], "bonds_at_the_saddle": "C–O 1.88 Å", "log10_prefactor": 13.5}, {"step": "CO* → CO(g)", "times": "3", "rev-vdW-DF2": [1.97, 1.97, -4.7, -1.1, 1.4], "r²SCAN+rVV10": [2.17, 2.17, -6.7, -2.8, -0.1], "optB88-vdW": [1.91, 1.91, -4.0, -0.5, 1.8], "RPBE": [1.45, 1.45, 0.9, 3.5, 5.3], "log10_prefactor": 16.2}]}]}, "competing_reactions": {"fastest_steps_of_each_reactant_and_ligand": {"MoO2(acac)2*": [{"step": "MoO2(acac)2* → MoO2(acac)* + acac*", "values": "as above"}, {"step": "MoO2(acac)2* → MoO(acac)2* + O*", "rev-vdW-DF2": [10.6, 10.9, 11.2], "r²SCAN+rVV10": [-1.76, 0.24, 10.1, 10.5, 10.8], "optB88-vdW": [-1.47, 0.2, 10.5, 10.8, 11.1], "RPBE": [-0.64, 0.46, 7.7, 8.5, 9.1], "bonds_at_the_saddle": "Mo–O 2.32 Å", "log10_prefactor": 12.6}, {"step": "MoO2(acac)2* → MoO2(CH3C(O)CC(CH3)O)(acac)* + H*", "rev-vdW-DF2": [7.8, 8.7, 9.3], "r²SCAN+rVV10": [-1.36, 0.68, 6.9, 7.9, 8.6], "optB88-vdW": [-0.97, 0.68, 6.9, 7.9, 8.7], "RPBE": [0.07, 0.7, 6.6, 7.7, 8.5], "bonds_at_the_saddle": "C–H 1.57 Å", "log10_prefactor": 13.9}, {"step": "MoO2(acac)2* → MoO2(acac)2(g)", "rev-vdW-DF2": [6.0, 6.0, -42.7, -31.5, -23.7], "r²SCAN+rVV10": [6.67, 6.67, -49.8, -37.4, -28.7], "optB88-vdW": [5.95, 5.95, -42.2, -31.1, -23.3], "RPBE": [2.74, 2.74, -8.0, -2.9, 0.7], "log10_prefactor": 21.3}], "O2*": [{"step": "O2* → 2 O*", "rev-vdW-DF2": [-6.85, 0.08, 11.6, 11.7, 11.8], "r²SCAN+rVV10": [-7.38, 0.05, 11.9, 12.0, 12.1], "optB88-vdW": [-6.89, 0.08, 11.6, 11.8, 11.9], "RPBE": [-6.29, 0.14, 11.0, 11.2, 11.4], "bonds_at_the_saddle": "O–O 1.30 Å", "log10_prefactor": 12.4}, {"step": "O2* → O2(g)", "rev-vdW-DF2": [1.65, 1.65, -1.2, 1.7, 3.7], "r²SCAN+rVV10": [1.42, 1.42, 1.2, 3.7, 5.4], "optB88-vdW": [1.7, 1.7, -1.8, 1.2, 3.3], "RPBE": [1.24, 1.24, 3.1, 5.3, 6.8], "log10_prefactor": 16.2}], "NH3*": [{"step": "NH3* + N* → NH2* + NH*", "rev-vdW-DF2": [-0.63, 0.58, 7.3, 8.1, 8.7], "r²SCAN+rVV10": [-0.65, 0.62, 7.0, 7.8, 8.4], "optB88-vdW": [-0.62, 0.6, 7.1, 7.9, 8.5], "RPBE": [-0.45, 0.7, 6.1, 7.1, 7.8], "bonds_at_the_saddle": "N–H 1.22 Å, N–H 1.45 Å", "log10_prefactor": 13.2}, {"step": "NH3* → NH2* + H*", "rev-vdW-DF2": [-0.83, 0.76, 5.8, 6.9, 7.7], "r²SCAN+rVV10": [-0.9, 0.78, 5.7, 6.8, 7.6], "optB88-vdW": [-0.82, 0.82, 5.2, 6.4, 7.3], "RPBE": [-0.65, 0.92, 4.1, 5.5, 6.5], "bonds_at_the_saddle": "N–H 1.33 Å", "log10_prefactor": 13.6}, {"step": "NH3* → NH3(g)", "rev-vdW-DF2": [1.12, 1.12, 4.3, 6.2, 7.5], "r²SCAN+rVV10": [1.21, 1.21, 3.3, 5.4, 6.8], "optB88-vdW": [1.12, 1.12, 4.3, 6.2, 7.4], "RPBE": [0.67, 0.67, 9.1, 10.2, 10.8], "log10_prefactor": 16.0}], "acac*": [{"step": "acac* → CH3CCHC(CH3)O* + O*", "rev-vdW-DF2": [-1.75, 0.35, 10.2, 10.7, 11.1], "r²SCAN+rVV10": [-1.87, 0.32, 10.5, 11.0, 11.3], "optB88-vdW": [-1.69, 0.42, 9.4, 10.1, 10.6], "RPBE": [0.46, 9.0, 9.7, 10.2], "bonds_at_the_saddle": "C–O 1.85 Å", "log10_prefactor": 13.8}, {"step": "acac* → CH3C(O)CC(CH3)O* + H*", "rev-vdW-DF2": [-0.52, 0.48, 9.3, 10.0, 10.5], "r²SCAN+rVV10": [-0.54, 0.42, 10.0, 10.6, 11.0], "optB88-vdW": [-0.47, 0.6, 8.1, 9.0, 9.6], "RPBE": [-0.58, 0.58, 8.3, 9.2, 9.8], "bonds_at_the_saddle": "C–H 1.56 Å", "log10_prefactor": 14.3}, {"step": "acac* → CH3C(CH)O* + CH3CO*", "values": "as above"}]}, "the_precursor_alone": {"about": "One dose and purge of the precursor on the clean face at 400 °C, in rev-vdW-DF2's simulation.", "gases_given_off_less_taken_up_per_nm2": {"H2(g)": 6.5, "MoO2(acac)2(g)": -0.93, "CO(g)": 0.32}, "left_on_each_nm2": {"O*": 5.2, "C2*": 4.1, "C*": 0.69}, "one_of_its_routes": "MoO2(acac)2(g) → Mo(s) + 7 H2(g) + 5 C2* + 6 O*", "steps": [{"step": "MoO2(acac)2(g) → MoO2(acac)2*", "values": "as above"}, {"step": "MoO2(acac)2* → MoO2(acac)* + acac*", "values": "as above"}, {"step": "MoO2(acac)* → MoO(acac)* + O*", "values": "as above"}, {"step": "MoO(acac)* → MoO* + acac*", "values": "as above"}, {"step": "acac* → CH3C(O)CC(CH3)O* + H*", "times": "2", "values": "as above"}, {"step": "CH3C(O)CC(CH3)O* → CH3CCC(CH3)O* + O*", "times": "2", "rev-vdW-DF2": [-1.7, 0.3, 9.8, 10.3, 10.7], "r²SCAN+rVV10": [-1.89, 0.22, 10.7, 11.1, 11.3], "optB88-vdW": [0.32, 9.7, 10.2, 10.6], "RPBE": [-1.64, 0.47, 8.0, 8.9, 9.4], "bonds_at_the_saddle": "C–O 1.88 Å", "log10_prefactor": 13.0}, {"step": "CH3CCC(CH3)O* → CH3CCCCH3* + O*", "times": "2", "rev-vdW-DF2": [-1.42, 0.23, 10.9, 11.2, 11.5], "r²SCAN+rVV10": [-1.5, 0.27, 10.5, 11.0, 11.3], "optB88-vdW": [-1.4, 0.22, 11.0, 11.3, 11.6], "RPBE": [-1.36, 0.24, 10.8, 11.2, 11.5], "bonds_at_the_saddle": "C–O 1.80 Å", "log10_prefactor": 13.3}, {"step": "CH3CCCCH3* → CH3CCCCH2* + H*", "times": "2", "rev-vdW-DF2": [-0.1, 0.6, 7.8, 8.7, 9.3], "r²SCAN+rVV10": [-0.15, 0.62, 7.5, 8.5, 9.1], "optB88-vdW": [-0.08, 0.67, 7.0, 8.0, 8.8], "RPBE": [-0.01, 0.68, 6.9, 8.0, 8.7], "bonds_at_the_saddle": "C–H 1.60 Å", "log10_prefactor": 13.9}, {"step": "CH3CCCCH2* → CH3CCCCH* + H*", "times": "2", "rev-vdW-DF2": [-0.72, 0.41, 9.8, 10.4, 10.7], "r²SCAN+rVV10": [-0.86, 0.34, 10.6, 11.0, 11.2], "optB88-vdW": [-0.63, 0.53, 8.5, 9.3, 9.8], "RPBE": [-0.56, 0.56, 8.2, 9.0, 9.6], "bonds_at_the_saddle": "C–H 1.46 Å", "log10_prefactor": 13.9}, {"step": "CH3CCCCH* → CH2CCCCH* + H*", "times": "2", "rev-vdW-DF2": [0.05, 0.62, 7.6, 8.5, 9.2], "r²SCAN+rVV10": [0.02, 0.64, 7.3, 8.3, 9.0], "optB88-vdW": [0.07, 0.69, 6.9, 7.9, 8.7], "RPBE": [0.15, 0.73, 6.5, 7.6, 8.4], "bonds_at_the_saddle": "C–H 1.58 Å", "log10_prefactor": 14.0}, {"step": "CH2CCCCH* → CHCCCCH* + H*", "times": "2", "rev-vdW-DF2": [-0.5, 0.52, 8.6, 9.3, 9.8], "r²SCAN+rVV10": [-0.64, 0.45, 9.3, 9.9, 10.3], "optB88-vdW": [-0.39, 0.67, 7.0, 8.0, 8.7], "RPBE": [-0.34, 0.69, 6.8, 7.8, 8.5], "bonds_at_the_saddle": "C–H 1.46 Å", "log10_prefactor": 13.8}, {"step": "CHCCCCH* → CHCCC* + CH*", "times": "2", "rev-vdW-DF2": [-0.7, 0.53, 8.0, 9.0, 9.6], "r²SCAN+rVV10": [-0.81, 0.53, 8.1, 9.0, 9.7], "optB88-vdW": [-0.76, 0.51, 8.2, 9.1, 9.7], "RPBE": [-0.75, 0.52, 8.1, 9.0, 9.7], "bonds_at_the_saddle": "C–C 1.97 Å", "log10_prefactor": 13.6}, {"step": "CHCCC* → CHC* + C2*", "times": "2", "rev-vdW-DF2": [-0.93, 0.56, 7.3, 8.3, 9.0], "r²SCAN+rVV10": [-1.02, 0.61, 6.8, 7.9, 8.7], "optB88-vdW": [-0.99, 0.56, 7.4, 8.4, 9.1], "RPBE": [-0.98, 0.57, 7.2, 8.2, 9.0], "bonds_at_the_saddle": "C–C 1.91 Å", "log10_prefactor": 13.3}, {"step": "CHC* → C2* + H*", "times": "2", "values": "as above"}, {"step": "MoO* → Mo(s) + O*, as at a kink, with no saddle by assumption", "values": "as above"}, {"step": "CH* → C* + H*", "times": "2", "values": "as above"}, {"step": "2 C* → C2*", "values": "as above"}, {"step": "2 H* → H2*, with no saddle by assumption", "times": "7", "note": "Many starts of H2* fell apart as they relaxed on the learned potential PET-MAD, so the simulation lets it split and rejoin with no saddle, beside any path that has one. DFT didn't test that.", "reaction_energy_eV": {"rev-vdW-DF2": 1.01, "r²SCAN+rVV10": 1.13, "optB88-vdW": 0.99, "RPBE": 0.95}}, {"step": "H2* → H2(g)", "times": "7", "rev-vdW-DF2": [0.4, 0.4, 10.5, 11.1, 11.6], "r²SCAN+rVV10": [0.49, 0.49, 9.5, 10.3, 10.9], "optB88-vdW": [0.35, 0.35, 11.0, 11.6, 11.9], "RPBE": [0.21, 0.21, 12.6, 12.8, 13.0], "log10_prefactor": 14.7}]}, "by_thermodynamics": {"about": "Each reactant's most favourable overall reaction by itself or with the film, whatever its rate, among the calculated solids and this network's gases, by rev-vdW-DF2's free energy at 300 °C.", "MoO2(acac)2": {"reaction": "22 Mo(s) + MoO2(acac)2(g) → 10 Mo2C(s) + 3 MoO2(s) + 7 H2(g)", "electronic energy, and free energy at 200, 300 and 400 °C with each gas at 1 bar, in eV": {"rev-vdW-DF2": [-9.83, -14.19, -14.71, -15.26], "r²SCAN+rVV10": [-9.15, -13.51, -14.02, -14.58], "optB88-vdW": [-9.86, -14.22, -14.74, -15.29], "RPBE": [-4.79, -9.15, -9.66, -10.22]}, "agreement": "The functionals agree on the sign at 300 °C, where they differ by up to 5.08 eV, or 38% of its mean size."}, "O2": {"reaction": "Mo(s) + O2(g) → MoO2(s)", "electronic energy, and free energy at 200, 300 and 400 °C with each gas at 1 bar, in eV": {"rev-vdW-DF2": [-6.27, -5.32, -5.13, -4.94], "r²SCAN+rVV10": [-6.48, -5.53, -5.34, -5.15], "optB88-vdW": [-6.56, -5.61, -5.42, -5.23], "RPBE": [-5.19, -4.23, -4.04, -3.86]}, "agreement": "The functionals agree on the sign at 300 °C, where they differ by up to 1.38 eV, or 28% of its mean size."}, "NH3": {"reaction": "2 Mo(s) + NH3(g) → Mo2N(s) + 3/2 H2(g)", "electronic energy, and free energy at 200, 300 and 400 °C with each gas at 1 bar, in eV": {"rev-vdW-DF2": [-0.29, -0.78, -0.82, -0.86], "r²SCAN+rVV10": [-0.12, -0.61, -0.64, -0.69], "optB88-vdW": [-0.35, -0.84, -0.88, -0.92], "RPBE": [0.37, -0.12, -0.16, -0.2]}, "agreement": "The functionals agree on the sign at 300 °C, where they differ by up to 0.72 eV, or 115% of its mean size."}}, "decomposition_in_the_gas": {"method": "Single points in Gaussian bases in our DFT code, on PBE0-D3(BJ) structures, for the single steps that a search with the learned potential OrbMol-v2 found likeliest. Saddles have transition-state theory's rates, and bonds that break without one a ceiling, from rejoining at every collision. The rates are for 10 Pa of the vapour in 100 Pa of N2, and are forward ones alone, so less is lost where the products rejoin. Surfaces, chains and routes of several steps aren't counted, and can be far faster. Against 5 measured rates of silanes' and aluminium alkyls' eliminations at high pressure, the rates were off by a mean factor of 18.1 in ωB97M-V, 19.8 in PBE0-D3(BJ) and 86.0 in r²SCAN-D4. As free-energy barriers, in ωB97M-V, 8 differences between them of over 0.2 eV (0.68 on average) were 29% off, and 100% had the right sign. So ωB97M-V missed our pass mark (tenfold, with differences under 50% off and 85% right in sign). No transition metal's rate was checked, nor the slowing at low pressure. These rates aren't in the simulation.", "MoO2(acac)2": {"fastest_at_400_°C": "MoO2(acac)2 → MoO2(CH3C(O)CHC(CH2)O) + Hacac", "log10 of the calculated channels' forward rate per second at 200, 300 and 400 °C": {"ωB97M-V": [-7.6, -4.1, -1.4], "PBE0-D3(BJ)": [-6.2, -2.9, -0.6], "r²SCAN-D4": [-5.9, -2.7, -0.4], "ωB97M(2)": [-8.1, -4.5, -2.0], "CCSD(T)": [-8.0, -4.4, -1.9]}}, "O2": {"fastest_at_400_°C": "O2 → 2 O", "log10 of a ceiling on the calculated channels' forward rate per second at 200, 300 and 400 °C": {"ωB97M-V": [-48.3, -38.7, -32.0], "PBE0-D3(BJ)": [-49.1, -39.4, -32.5], "r²SCAN-D4": [-51.4, -41.2, -34.1], "ωB97M(2)": [-47.9, -38.4, -31.7], "CCSD(T)": [-45.8, -36.6, -30.2]}}, "NH3": {"fastest_at_400_°C": "NH3 → NH2 + H", "log10 of a ceiling on the calculated channels' forward rate per second at 200, 300 and 400 °C": {"ωB97M-V": [-38.2, -29.6, -23.6], "PBE0-D3(BJ)": [-36.8, -28.6, -22.7], "r²SCAN-D4": [-36.3, -28.1, -22.3], "ωB97M(2)": [-38.4, -29.8, -23.8], "CCSD(T)": [-37.9, -29.4, -23.5]}}}}, "simulated_growth": {"about": "Simulated every 25 °C. Growth is the metal's atoms a nm² in the last cycle, and counts from 0.15. It's unlimited, as in chemical vapour deposition, if it's over 30 or if a dose of the precursor by itself still deposits over a quarter as much after 200 to 1,900 s of it, on the shared steps, which lack any traps or routes that this cycle's add. That deposit may then still be changing, by tenfold or more. What one reactant deposits otherwise is named at about that share, and etching is a net loss of the metal. Such rates assume an endless supply of gas. Self-limited growth needn't be saturated, since the cycle may clear the residues that stop a reactant by itself. A window is where growth is self-limited, the metal's share of the deposit is within 9 at.% of the film's, the precursor doesn't go on depositing with its residues, and no foreign solid is named. One is named only if it's favoured at the end of every dose (in unlimited growth, of the precursor's), among the elements and the incomplete set of compounds, nearly all binary, that were calculated. The face also has to hold over one atom a nm² of each of its foreign elements, even if only in whole ligands, so a solid may be favoured within a window too. Of several, the one that gains most for each of its atoms is named, though another may be more stable. All four functionals put every checked deposition from a halide, a carbonyl or RuO4 too far uphill, by about half of its enthalpy's mean size, so a lack of growth, or etching, may be false even where they agree.", "doubt": "The precursor's carbon has no sink in the model's main runs, so any that stays shuts the face, and limits the growth by assumption. A lack of deposition by the precursor alone, or a window's upper end, is therefore no sign that it's stable. In the other limit, if its carbon can also become graphite with no barrier, which may be too easy, the precursor alone first goes on depositing at 625 °C in rev-vdW-DF2. Only bare C atoms and chains become graphite, so any other fragments can jam the face, and delay that by over 100 K. Near or below the simulated amounts of O*, DFT's layers rebuild the face or react, so their saturation is unsure, and a real face may go on reacting.", "rev-vdW-DF2": {"outcomes": {"50 °C": "no growth of Mo, with solid C favoured", "75 to 650 °C": "no growth of Mo, with solid MoO2 favoured"}, "°C": [100, 150, 200, 250, 300, 350, 400], "Mo in a cycle": [0, 0, 0, 0, 0, 0, 0], "Mo from the precursor alone, with no sink for its carbon": [0, 0, 0, 0, 0, 0, 0], "Mo from the precursor alone, if its residues can form solids, and its carbon graphite, with no barrier": [0, 0, 0.011, 0, 0, 0, 0], "C left in broken ligands by its first dose": [5.0, 6.1, 9.4, 9.3, 9.2, 9.0, 9.0], "at_400_°C_where_the_cycles_give_no_growth": {"left_on_each_nm2": {"O*": 15, "N*": 8.7}}}, "r²SCAN+rVV10": {"outcomes": {"50 to 75 °C": "no growth of Mo, with solid C favoured", "100 to 650 °C": "no growth of Mo, with solid MoO2 favoured"}, "°C": [100, 150, 200, 250, 300, 350, 400], "Mo in a cycle": [0, 0, 0, 0, 0, 0, 0], "Mo from the precursor alone, with no sink for its carbon": [0, 0, 0, 0, 0, 0, 0], "Mo from the precursor alone, if its residues can form solids, and its carbon graphite, with no barrier": [0, 0.014, 0.014, 0, 0, 0, 0], "C left in broken ligands by its first dose": [5.1, 5.8, 9.4, 9.3, 9.3, 9.1, 9.0], "at_400_°C_where_the_cycles_give_no_growth": {"left_on_each_nm2": {"O*": 15, "N*": 10}}}, "optB88-vdW": {"outcomes": {"50 °C": "no growth of Mo, with solid C favoured", "75 to 650 °C": "no growth of Mo, with solid MoO2 favoured"}, "°C": [100, 150, 200, 250, 300, 350, 400], "Mo in a cycle": [0, 0, 0, 0, 0, 0, 0], "Mo from the precursor alone, with no sink for its carbon": [0, 0, 0, 0, 0, 0, 0], "Mo from the precursor alone, if its residues can form solids, and its carbon graphite, with no barrier": [0, 0.0066, 0, 0, 0, 0], "C left in broken ligands by its first dose": [5.7, 9.7, 9.6, 9.3, 9.1, 8.8, 8.9], "at_400_°C_where_the_cycles_give_no_growth": {"left_on_each_nm2": {"O*": 16, "N*": 8.1}}}, "RPBE": {"outcomes": {"50 to 150 °C": "no growth of Mo, with solid C favoured", "175 to 650 °C": "no growth of Mo, with solid Mo4O11 favoured"}, "°C": [100, 150, 200, 250, 300, 350, 400], "Mo in a cycle": [0, 0, 0, 0, 0, 0, 0], "Mo from the precursor alone, with no sink for its carbon": [0, 0, 0, 0, 0, 0, 0], "Mo from the precursor alone, if its residues can form solids, and its carbon graphite, with no barrier": [0, 0, 0, 0, 0, 0, 0], "C left in broken ligands by its first dose": [5.4, 7.1, 6.7, 5.6, 4.7, 4.5, 4.4], "at_400_°C_where_the_cycles_give_no_growth": {"left_on_each_nm2": {"O*": 14, "N*": 7.8}}}, "rev-vdW-DF2, if every adsorbate crowds every other": {"50 °C": "no growth of Mo, with solid MoO2 favoured", "75 to 325 °C": "no growth of Mo, with solid C favoured", "350 to 650 °C": "no growth of Mo, with solid MoO2 favoured"}}, "one_simulated_cycle": {"about": "Cycle 3 of rev-vdW-DF2's simulation at 400 °C, on each nm². Only the largest amounts are given.", "doses": [{"dose": "MoO2(acac)2", "gases_given_off_less_taken_up": {"N2(g)": 0.18, "O2(g)": 0.0087}, "left_after_its_purge": {"O*": 15, "N*": 8.3}}, {"dose": "O2", "gases_given_off_less_taken_up": {"N2(g)": 0.12, "O2(g)": -0.049}, "left_after_its_purge": {"O*": 15, "N*": 8.1}}, {"dose": "NH3", "gases_given_off_less_taken_up": {"H2(g)": 2.7, "NH3(g)": -1.8, "N2(g)": 0.61, "O2(g)": 0.04}, "left_after_its_purge": {"O*": 15, "N*": 8.7}}]}, "simulated_window_up_to_400_°C": {"rev-vdW-DF2": "none", "r²SCAN+rVV10": "none", "optB88-vdW": "none", "RPBE": "none", "agreement": "No functional has one.", "rev-vdW-DF2, if every adsorbate crowds every other": "none"}}